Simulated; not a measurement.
{"formula": "Ag2MnGeTe4", "space_group": "Pmn2_1", "property": "Bader charges", "method": {"name": "r²SCAN+rVV10, with Bader's analysis of the density", "program": "our DFT code", "known_error": "In our tests on over 100 crystals, our DFT code's and VASP's mean charges of an element differed by 0.01 e in the median, and by about 0.3 e at most, in perchlorates, where our DFT code's match a calculation with all the electrons."}, "notes": ["A Bader charge is not an oxidation state: in a salt it's usually smaller, and in an alloy it also counts how the atoms share the space.", "Our own script averages the atoms' charges, and gives any maximum of the density on a bond between two like atoms of a non-metal or metalloid to those atoms.", "The values leave out spin–orbit coupling.", "The remaining notes are on the crystal's structure and ground state.", "Without a U, the gap in r²SCAN+rVV10 of a compound with moments on an open d shell can be several times too narrow.", "r²SCAN+rVV10 can choose the wrong magnetic order, or give one to a crystal that really has none."], "caution": "The crystal's structure or ground state is in some doubt; see the notes after the results.", "values": {"mean_charges_e": {"Ag": 0.14, "Mn": 0.96, "Ge": 0.48, "Te": -0.43}, "mean_basin_volumes_Å3": {"Ag": 25.0, "Mn": 17.5, "Ge": 20.6, "Te": 39.4}}, "structure": {"cell": {"a": 8.718, "b": 7.702, "c": 7.315}, "sites": [["Ag", "4b", 0.2451, 0.1793, 0], ["Mn", "2a", 0, 0.3468, 0.4777], ["Ge", "2a", 0, 0.6669, 0.984], ["Te", "2a", 0, 0.3556, 0.8507], ["Te", "2a", 0, 0.6714, 0.3403], ["Te", "4b", 0.243, 0.8368, 0.874]], "relaxed_in": "r²SCAN+rVV10", "starting_structure": "a calculated one from the Alexandria database"}, "ground_state": {"method": "r²SCAN+rVV10", "program": "our DFT code", "energy_above_hull_meV_per_atom": 31, "magnetic_order": "antiferromagnetic"}, "notes_on_the_results": {"notes": ["The remaining notes are on the crystal's structure and ground state.", "The ground state's band edges weren't searched for again with spin–orbit coupling, so its gap with that may be too wide."]}, "run_times": {"this_property": ["Our DFT code, r²SCAN+rVV10 single point with Bader charges (32 atoms, 48 k-points, spin-polarised): 4.0 min on 16 vCPUs (AMD EPYC)."]}}